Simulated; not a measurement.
{"formula": "TiFeIr4Zn2", "space_group": "P4/mmm", "property": "plasma frequency and Fermi velocity", "method": {"name": "r²SCAN", "program": "The DFT code and BoltzTraP2 26.3.1", "known_error": "In our tests on 28 metals, its plasma frequencies missed the measured ones by 13% in the median and were mostly too high, most of all in the magnets Fe and FeSn, at 1.7 and 2.6 times the measured."}, "notes": ["BoltzTraP2 interpolated the bands from 180 irreducible k-points. The sums over the Fermi surface are at 300 K, without spin–orbit coupling. The plasma frequency is Drude's, unscreened. All electrons are taken to have one mean free path λ, which isn't calculated. Correlations that make electrons heavier are left out.", "These are the figures of the magnetic order that is given, and can change much with that order.", "The remaining notes are on the crystal's structure and ground state.", "r²SCAN can give a metal moments that are too large, or that the real one lacks, and can choose the wrong order."], "values": {"plasma_frequency_eV": 3.61, "rms_fermi_velocity_1e5_m_per_s": 6.26, "resistivity_times_mean_free_path_1e-16_ohm_m2": 24.4, "lowest_plasma_frequency_eV": 3.59, "highest_plasma_frequency_eV": 3.62, "resistivity_times_mean_free_path_along_best_axis_1e-16_ohm_m2": 24.3, "resistivity_times_mean_free_path_along_worst_axis_1e-16_ohm_m2": 24.5, "spin_polarisation_of_current_percent": 51}, "structure": {"cell": {"a": 4.266, "c": 6.045}, "sites": [["Ti", "1a", 0, 0, 0], ["Fe", "1d", 0.5, 0.5, 0.5], ["Ir", "4i", 0, 0.5, 0.2541], ["Zn", "1b", 0, 0, 0.5], ["Zn", "1c", 0.5, 0.5, 0]], "relaxed_in": "r²SCAN", "starting_structure": "a calculated one from the Open Quantum Materials Database"}, "ground_state": {"method": "r²SCAN", "program": "dft", "energy_above_hull_meV_per_atom": 0, "magnetic_order": "ferromagnetic"}, "notes_on_the_results": {"notes": ["The plasma frequency is 3.62 eV in the ab plane and 3.59 along c, with a root mean square of 3.61.", "The resistivity times λ is 24.3 × 10⁻¹⁶ Ω m² in the ab plane and 24.5 along c, with a harmonic mean of 24.4.", "The mean plasma frequency is 3.13 eV for the majority spin and 1.79 eV for the minority spin, which add in squares. In these sums the two spins have 0.13 and 0.05 states per eV and atom, with root-mean-square velocities of 6.32 and 6.07 × 10⁵ m/s. With one relaxation time, the current's spin polarisation is 51%, in favour of the majority spin."]}, "run_times": {"this_property": ["r²SCAN single point with band energies, 3 runs (8 atoms, 768 k-points, spin-polarised): from 10 s (bands at 75 k-points) to 18 s (bands at 320 k-points) on 16 vCPUs (AMD EPYC), summing to 43 s.", "BoltzTraP2, band interpolation and Boltzmann transport, 2 runs (8 atoms, 14 bands): 13 s (75 irreducible k-points) and 13 s (180 irreducible k-points) on 4 vCPUs (AMD EPYC).", "Together these used 13 vCPU-minutes."]}}